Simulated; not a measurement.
{"material": "amorphous SiO₂/largely crystalline HfO₂ with an oxide layer of 50% Al and 50% Zr", "family": "dipole layers between amorphous silica and largely crystalline hafnia", "design": {"dopant": "Al", "codopant": "Zr", "share": 50}, "added_cations_1e14_per_cm2": {"Al": 3.63, "Zr": 3.63}, "method": "Learned potentials made this structure. NEP89 quenched the two films, and PET-MAD relaxed them, and then, with every mass set to 25 u, melted the middle of the stack at 5000 K, held it at 3200 K for 4.5 ps, cooled it to 1400 K in 9 ps and then to 100 K, and relaxed it. r²SCAN at 500 eV (PAW, Γ point, dipole correction) then relaxed it for up to 12 steps, towards 0.12 eV/Å. Atoms tagged 0 stayed where the potentials put them, and those tagged 2 moved as one body. The undoped stacks' and crystalline oxides' values were calculated beforehand in the DFT code, with the same PAW files. A threshold shift is the vacuum step of a blank, which is the same stack with a layer of HfO₂, less this stack's.", "check_against_measurements": "This method missed its check: for six elements, differences between mean shifts were 0.32 V off, where 0.25 was allowed and predicting no change gives 0.44. That supports a large change's direction, and not its size. The other quantities are unchecked. Measured with Al alone, in other stacks: +40 mV for each 10¹⁴/cm² (Suarez-Segovia et al., IEEE Electron Device Letters), and +0.12 V for 0.56 nm of its oxide (Zheng et al., IEEE Transactions on Electron Devices, 2022). No measured shift was compared for Zr.", "limits": "There is no silicon channel, gate metal or fixed charge, and the layer was put at the interface by hand. The potentials have no explicit long-range electrostatics. PET-MAD's energies favour large dipoles more than r²SCAN's do, so it probably exaggerates differences between layers. The slab's free faces can set its gap. The melt's height is fixed by an assumed volume for each oxide, which the added thickness mostly repeats.", "note": "This is one small glass. Its step scatters from glass to glass by 0.6 to 1.2 V, depending on the layer, so only the mean of many is a prediction. A state's shares are as the DFT code divides it among the atoms, and another division would give other shares.", "zero_of_the_shifts": "The blank only adds HfO₂ to HfO₂, which should shift nothing, yet its vacuum step lies 0.26 ± 0.05 V from that of the stack with no layer, for an unknown cause. So the zero of these shifts is unsure by about that much, and those from the blank were mostly more negative than the measured ones.", "threshold_shift_of_all_cells_V": {"mean": 0.092, "standard_error": 0.076, "cells": 128, "mean_from_the_stack_with_no_layer": 0.357}, "r2SCAN": {"vacuum_step_hafnia_less_silica_eV": -2.457, "slab_gap_eV": 3.757, "highest_filled_state_shares": {"Si": 0.02, "O": 0.95, "Hf": 0.0, "Al": 0.03, "Zr": 0.0}, "lowest_empty_state_shares": {"Si": 0.0, "O": 0.4, "Hf": 0.59, "Al": 0.0, "Zr": 0.01}, "threshold_shift_V": 1.084, "largest_force_left_eV_per_angstrom": 0.065, "dopants": {"Al": {"effective_coordination_number": 3.94, "oxygen_bond_angstrom": 1.783, "share_of_its_oxygens_on_Si": 0.36, "share_of_its_oxygens_on_Hf": 0.5}, "Zr": {"effective_coordination_number": 5.59, "oxygen_bond_angstrom": 2.121, "share_of_its_oxygens_on_Si": 0.27, "share_of_its_oxygens_on_Hf": 0.59}}, "Si_O_Si_bridges": 43, "oxygens_on_one_Si": 10, "O_O_bonds": 0}, "structure_from_the_learned_potentials": {"cell_angstrom": [10.5, 10.5, 29.0], "elements": "Si Si Si O Si O Si O O O O Si Si Si Si O O Si O Si Si O O Si O Si O O Si O O Si O Si O Si Si O Si Si Si O O O O O O O O Si O O O O Si O O O O O O O O O O O O O O O O O O Hf Hf O O O O O O O O O Hf O O O O O O O O Hf O O O Hf O Hf O O Hf O Hf Hf Hf O O O Hf O O Hf Hf O O Hf O O Hf Hf O O O Hf Hf O O Hf Hf O Hf O O O O Hf Hf O O Hf O O O O O O O O Al O Zr Zr O O O O O Zr Zr Al O Al Al O", "tags": "1011110001110111010111011010011010000100011100000101010010010000010101112111121121112221222121112212112211222222221122221121211112112121121212211111111111111111111111", "positions_angstrom": [[2.6, 7.573, 12.41], [4.583, 10.281, 6.286], [4.503, 6.144, 10.656], [0.92, 0.543, 11.397], [9.936, 6.892, 15.38], [8.382, 4.071, 10.226], [7.96, 3.932, 8.672], [3.571, 0.845, 5.528], [2.392, 4.998, 7.79], [3.617, 5.428, 15.436], [5.722, 6.851, 9.838], [10.032, 6.646, 12.333], [2.43, 1.911, 6.045], [4.659, 1.549, 12.949], [4.46, 3.105, 10.624], [3.088, 0.588, 9.993], [4.439, 0.126, 7.889], [1.65, 3.421, 12.249], [9.932, 1.533, 7.544], [9.287, 3.848, 11.548], [9.912, 0.058, 11.011], [4.027, 6.817, 12.043], [4.771, 2.489, 9.067], [2.466, 0.064, 11.392], [5.0, 4.61, 10.777], [3.667, 1.329, 8.691], [3.158, 6.267, 9.813], [2.744, 3.464, 5.617], [8.448, 7.494, 6.843], [9.148, 5.56, 15.945], [3.357, 0.656, 12.608], [3.612, 7.319, 6.573], [1.941, 4.747, 13.14], [7.721, 10.218, 6.104], [0.664, 5.128, 5.924], [2.115, 6.365, 8.622], [6.062, 6.389, 8.312], [8.455, 2.787, 12.428], [2.249, 4.91, 6.165], [8.604, 1.15, 8.398], [9.87, 1.815, 5.941], [2.904, 3.123, 11.19], [10.266, 9.223, 10.123], [9.261, 7.122, 10.963], [9.361, 3.34, 5.603], [0.924, 1.578, 5.476], [7.606, 2.42, 8.213], [9.434, 7.773, 8.121], [8.337, 8.736, 5.802], [10.026, 7.705, 9.629], [4.711, 6.505, 7.451], [5.321, 2.1, 11.565], [7.852, 10.403, 7.717], [9.018, 0.077, 12.374], [9.651, 4.77, 6.347], [9.295, 4.494, 7.919], [0.728, 6.65, 9.367], [6.132, 10.405, 5.759], [3.072, 6.178, 5.517], [9.445, 5.149, 12.519], [4.128, 8.732, 5.987], [7.008, 7.414, 7.537], [8.808, 6.131, 6.012], [6.715, 4.896, 8.301], [2.352, 7.602, 7.583], [9.644, 8.308, 16.193], [8.712, 0.802, 5.361], [2.598, 8.964, 11.573], [2.51, 1.845, 7.672], [9.068, 0.968, 9.932], [9.686, 7.268, 13.817], [0.348, 3.504, 11.234], [8.721, 1.632, 23.566], [3.35, 6.879, 19.527], [8.358, 10.369, 19.514], [5.732, 8.346, 15.953], [7.325, 9.942, 17.675], [8.691, 3.383, 21.611], [4.585, 5.166, 19.964], [7.236, 6.914, 17.972], [1.036, 8.618, 23.639], [7.317, 8.619, 19.814], [9.652, 3.306, 17.683], [2.238, 8.632, 16.757], [4.845, 5.121, 22.095], [8.724, 8.625, 23.575], [8.688, 10.372, 21.619], [2.756, 7.655, 14.015], [5.965, 3.374, 21.799], [3.475, 1.625, 23.577], [8.694, 6.883, 21.61], [4.106, 1.645, 19.864], [0.721, 6.877, 21.81], [3.419, 3.492, 19.341], [4.418, 10.01, 17.853], [9.747, 10.352, 17.71], [3.476, 8.616, 23.566], [7.435, 6.874, 23.192], [2.165, 5.476, 18.809], [10.101, 5.129, 22.097], [1.638, 3.089, 18.545], [1.11, 6.968, 12.096], [7.429, 3.378, 23.192], [3.442, 6.854, 21.617], [8.608, 6.833, 19.502], [3.404, 10.243, 19.549], [10.101, 8.624, 22.108], [3.435, 10.378, 21.621], [3.436, 3.365, 21.612], [3.474, 5.112, 23.572], [10.101, 1.626, 22.104], [1.034, 1.627, 23.634], [1.031, 5.127, 23.629], [7.432, 10.376, 23.2], [5.971, 8.548, 18.188], [0.979, 6.4, 15.719], [0.713, 3.376, 21.813], [2.186, 10.372, 23.209], [6.285, 8.622, 23.623], [0.714, 10.374, 21.826], [8.393, 3.337, 19.515], [6.014, 5.222, 18.157], [6.28, 5.125, 23.621], [4.048, 1.872, 16.305], [8.721, 5.133, 23.562], [4.828, 3.589, 15.591], [3.024, 0.275, 16.426], [4.035, 9.791, 15.049], [7.422, 1.577, 19.737], [2.184, 6.868, 23.202], [0.621, 8.688, 18.097], [4.66, 8.595, 19.968], [4.844, 1.626, 22.101], [9.885, 8.73, 19.865], [6.282, 1.631, 23.624], [9.975, 1.57, 19.861], [4.536, 6.942, 17.864], [4.852, 8.62, 22.099], [0.387, 1.64, 18.029], [5.96, 10.375, 21.815], [2.094, 8.454, 19.498], [2.185, 3.372, 23.2], [5.967, 6.871, 21.801], [7.334, 5.136, 19.77], [5.865, 0.58, 13.575], [1.154, 1.169, 16.094], [7.197, 3.53, 17.858], [10.299, 6.84, 18.187], [1.255, 2.332, 13.384], [6.738, 2.726, 14.982], [8.561, 9.682, 16.448], [1.152, 3.904, 15.836], [0.542, 4.947, 17.701], [7.999, 1.355, 13.652], [4.273, 2.839, 13.828], [9.868, 4.99, 19.824], [7.643, 10.213, 15.073], [9.32, 2.277, 15.049], [4.463, 3.921, 17.737], [8.047, 3.804, 16.042], [3.727, 7.634, 15.742], [1.977, 5.161, 14.821], [1.84, 0.242, 18.392], [0.615, 2.426, 14.962], [5.84, 9.876, 14.967], [6.295, 4.998, 16.105]]}, "structure_after_r2SCAN": {"cell_angstrom": [10.5, 10.5, 29.0], "elements": "Si Si Si O Si O Si O O O O Si Si Si Si O O Si O Si Si O O Si O Si O O Si O O Si O Si O Si Si O Si Si Si O O O O O O O O Si O O O O Si O O O O O O O O O O O O O O O O O O Hf Hf O O O O O O O O O Hf O O O O O O O O Hf O O O Hf O Hf O O Hf O Hf Hf Hf O O O Hf O O Hf Hf O O Hf O O Hf Hf O O O Hf Hf O O Hf Hf O Hf O O O O Hf Hf O O Hf O O O O O O O O Al O Zr Zr O O O O O Zr Zr Al O Al Al O", "tags": "1011110001110111010111011010011010000100011100000101010010010000010101112111121121112221222121112212112211222222221122221121211112112121121212211111111111111111111111", "positions_angstrom": [[2.642, 7.504, 12.374], [4.583, 10.281, 6.286], [4.53, 6.116, 10.635], [0.984, 0.491, 11.364], [10.111, 6.73, 15.303], [8.394, 4.048, 10.222], [7.96, 3.932, 8.672], [3.571, 0.845, 5.528], [2.392, 4.998, 7.79], [3.811, 5.28, 15.3], [5.739, 6.85, 9.837], [10.098, 6.587, 12.272], [2.43, 1.911, 6.045], [4.789, 1.435, 12.853], [4.53, 3.08, 10.603], [3.126, 0.534, 9.972], [4.439, 0.126, 7.889], [1.72, 3.369, 12.141], [9.932, 1.533, 7.544], [9.37, 3.79, 11.48], [9.993, 0.0, 10.94], [4.091, 6.784, 12.03], [4.771, 2.489, 9.067], [2.525, -0.001, 11.362], [5.044, 4.59, 10.784], [3.667, 1.329, 8.691], [3.171, 6.258, 9.814], [2.744, 3.464, 5.617], [8.448, 7.494, 6.843], [9.316, 5.403, 15.842], [3.465, 0.565, 12.56], [3.612, 7.319, 6.573], [2.017, 4.689, 13.036], [7.721, 10.218, 6.104], [0.664, 5.128, 5.924], [2.115, 6.365, 8.622], [6.062, 6.389, 8.312], [8.605, 2.691, 12.37], [2.249, 4.91, 6.165], [8.604, 1.15, 8.398], [9.87, 1.815, 5.941], [2.975, 3.06, 11.122], [10.369, 9.186, 10.055], [9.284, 7.126, 10.956], [9.361, 3.34, 5.603], [0.924, 1.578, 5.476], [7.606, 2.42, 8.213], [9.434, 7.773, 8.121], [8.337, 8.736, 5.802], [10.047, 7.677, 9.606], [4.711, 6.505, 7.451], [5.42, 2.04, 11.485], [7.852, 10.403, 7.717], [9.112, -0.063, 12.305], [9.651, 4.77, 6.347], [9.295, 4.494, 7.919], [0.716, 6.59, 9.35], [6.132, 10.405, 5.759], [3.072, 6.178, 5.517], [9.529, 5.086, 12.452], [4.128, 8.732, 5.987], [7.008, 7.414, 7.537], [8.808, 6.131, 6.012], [6.715, 4.896, 8.301], [2.352, 7.602, 7.583], [9.86, 8.149, 16.124], [8.712, 0.802, 5.361], [2.635, 8.901, 11.555], [2.51, 1.845, 7.672], [9.105, 0.928, 9.918], [9.802, 7.174, 13.777], [0.423, 3.46, 11.125], [9.056, 1.436, 23.374], [3.637, 6.7, 19.344], [8.657, 10.194, 19.34], [5.984, 8.173, 15.786], [7.583, 9.797, 17.518], [9.025, 3.187, 21.419], [4.899, 4.978, 19.78], [7.496, 6.731, 17.797], [1.371, 8.422, 23.447], [7.624, 8.426, 19.628], [9.904, 3.11, 17.536], [2.488, 8.436, 16.62], [5.18, 4.924, 21.903], [9.059, 8.428, 23.383], [9.023, 10.176, 21.427], [2.779, 7.514, 13.981], [6.3, 3.178, 21.607], [3.81, 1.429, 23.386], [9.028, 6.686, 21.418], [4.395, 1.451, 19.671], [1.055, 6.681, 21.618], [3.704, 3.3, 19.177], [4.674, 9.813, 17.652], [10.005, 10.202, 17.545], [3.811, 8.42, 23.374], [7.769, 6.678, 23.0], [2.463, 5.287, 18.647], [10.436, 4.932, 21.905], [1.913, 2.897, 18.423], [1.168, 6.897, 12.014], [7.764, 3.182, 23.0], [3.776, 6.658, 21.426], [8.87, 6.666, 19.319], [3.692, 10.047, 19.35], [10.436, 8.427, 21.916], [3.77, 10.181, 21.429], [3.771, 3.169, 21.42], [3.809, 4.915, 23.38], [10.436, 1.43, 21.912], [1.369, 1.43, 23.442], [1.366, 4.93, 23.438], [7.767, 10.18, 23.008], [6.249, 8.372, 17.986], [1.142, 6.216, 15.647], [1.048, 3.18, 21.621], [2.52, 10.176, 23.017], [6.62, 8.425, 23.431], [1.049, 10.177, 21.634], [8.677, 3.143, 19.337], [6.284, 5.046, 17.994], [6.615, 4.929, 23.429], [4.29, 1.668, 16.135], [9.056, 4.936, 23.37], [5.042, 3.432, 15.461], [3.259, 0.088, 16.237], [4.254, 9.568, 14.871], [7.71, 1.392, 19.585], [2.519, 6.672, 23.01], [0.881, 8.523, 17.927], [4.973, 8.406, 19.779], [5.179, 1.429, 21.909], [10.194, 8.578, 19.704], [6.617, 1.435, 23.432], [10.267, 1.371, 19.695], [4.8, 6.76, 17.679], [5.187, 8.424, 21.907], [0.666, 1.47, 17.86], [6.295, 10.179, 21.623], [2.393, 8.268, 19.32], [2.52, 3.176, 23.008], [6.301, 6.674, 21.609], [7.65, 4.962, 19.597], [6.007, 0.46, 13.455], [1.391, 0.996, 15.922], [7.437, 3.338, 17.712], [10.572, 6.668, 18.071], [1.375, 2.253, 13.254], [6.916, 2.572, 14.86], [8.803, 9.557, 16.282], [1.37, 3.732, 15.728], [0.797, 4.762, 17.614], [8.133, 1.222, 13.538], [4.406, 2.73, 13.726], [10.194, 4.775, 19.644], [7.833, 10.05, 14.925], [9.508, 2.091, 14.953], [4.722, 3.728, 17.57], [8.27, 3.63, 15.895], [3.963, 7.455, 15.585], [2.153, 5.029, 14.716], [2.111, 0.064, 18.223], [0.794, 2.273, 14.84], [6.05, 9.692, 14.79], [6.524, 4.837, 15.96]]}, "run_times": ["melt and quench of 2 cells with the learned potential PET-MAD, 64 runs (166 atoms): 2,160 to 4,729 s each on 4 vCPUs (Intel Xeon).", "r²SCAN relaxation, 128 runs (166 atoms): 83 to 837 s each on 16 vCPUs (AMD EPYC, Intel Xeon).", "HSE06 single point, 4 runs (166 atoms): 379 to 714 s each on 16 vCPUs (AMD EPYC, Intel Xeon)."]}